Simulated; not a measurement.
{"formula": "Nb2Mn3Ru", "space_group": "C2", "property": "altermagnetism and spin splitting", "method": {"name": "r²SCAN", "program": "dft", "known_error": "Its classing of a given order agreed with a second analysis for all 137 antiferromagnets in our tests, so it is as sure as the calculated order and structure."}, "notes": ["The remaining notes are on the crystal's structure and ground state.", "A non-collinear magnetic order, of which none was calculated, may be lower.", "r²SCAN can give a metal moments that are too large, or that the real one lacks, and can choose the wrong order.", "r²SCAN's large moments on Mn made several metals' volumes over 5% too large in our tests."], "caution": "The crystal's structure or ground state is in some doubt; see the notes after the results.", "values": {"is_altermagnet": false, "largest_spin_moment_within_a_sphere_μB": 3.02}, "structure": {"cell": {"a": 8.688, "b": 4.955, "c": 5.026, "beta": 124.52}, "sites": [["Nb", "4c", 0.1229, 0, 0.3721], ["Mn", "2a", 0, 0.5059, 0], ["Mn", "4c", 0.2458, 0.2691, 0.0036], ["Ru", "2b", 0, 0.5183, 0.5]], "relaxed_in": "r²SCAN", "starting_structure": "a calculated one from the Alexandria database"}, "ground_state": {"method": "r²SCAN", "program": "dft", "energy_above_hull_meV_per_atom": 31, "magnetic_order": "antiferromagnetic"}, "notes_on_the_results": {"notes": ["In the calculated order, spins are opposed in all of the Mn1–Mn2 pairs at 2.43 Å and in all of the Mn2–Mn2 pairs at 2.48 Å. An element's sites are numbered as they come in the structure. The real crystal's pattern can be another.", "It isn't an altermagnet, since a translation takes one spin's atoms to the other's, which makes the two spins' bands the same at every k-point. None of the orders that were searched is one.", "The remaining notes are on the crystal's structure and ground state.", "The crystal's relaxation began in space group C2/m with 6 atoms in the primitive cell, and didn't keep that symmetry.", "The crystal lies 31 meV per atom above another structure of this formula, one from OQMD in space group P6_3/mmc.", "The starting and relaxed structures are both distorted forms of one more symmetric crystal, but about different axes of it. The given structure, and any values by direction, are those of one domain of that distortion. A mixture of domains, or warmth, could average the distortion out."]}}